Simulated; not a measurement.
{"formula": "MgCd3Se4", "space_group": "P-43m", "property": "point defect", "of": {"defect": "Li on Mg's site"}, "method": {"name": "HSE06 supercell at one k-point, with the atoms held where r²SCAN+rVV10 left them after a search in PBEsol, and corrected for its size", "program": "VASP 6.6.1, with our DFT code for the band gap and the permittivities, and pydefect 0.10.1 for the correction", "known_error": "Only two deep acceptors' levels were checked, which were 0.06 and 0.13 eV deeper than measured; it binds localised holes less deeply than our study in r²SCAN, by up to 2 eV in the widest gaps."}, "notes": ["Charges from +1 to −1 were calculated, in a supercell of 48 atoms whose images lie 10.5 Å apart. There, at one mean-value k-point, away from Γ, VASP relaxed eight defect structures with PBEsol, and then, with r²SCAN+rVV10, the best at each charge that the defect held. A relaxation stops, often at its first step in the second functional, once it is predicted to gain under 4 meV more in the first or 8 meV in the second, and that gain is counted. One that runs out of steps may have up to 50 meV left. The size correction (after Kumagai and Oba) uses a static permittivity of 8.8.", "This Li has no valence electron left to give once the defect's charge is −1, so at +1 the further holes are on the host's atoms, some of which may have formed a new bond. Only the nearest neighbours are listed, so longer bonds may be left out.", "The remaining notes are on the crystal's structure and ground state.", "The gap in r²SCAN+rVV10 is typically 20 to 30% too narrow, by our tests."], "caution": "Some of these results are doubtful; see the notes after them.", "structure": {"cell": {"a": 6.057}, "sites": [["Mg", "1a", 0, 0, 0], ["Cd", "3c", 0, 0.5, 0.5], ["Se", "4e", 0.2446, 0.2446, 0.2446]], "relaxed_in": "r²SCAN+rVV10", "starting_structure": "a calculated one from the Open Quantum Materials Database"}, "values": {"host_band_gap_eV": 2.04, "stable_charges": null, "transition_levels": [{"charges": "+1/-1", "above_valence_band_eV": null, "below_conduction_band_eV": null}]}, "ground_state": {"method": "r²SCAN+rVV10", "program": "our DFT code", "energy_above_hull_meV_per_atom": 8, "magnetic_order": "none"}, "notes_on_the_results": {"notes": ["VASP then ran HSE06 on four of the defect's structures and on the perfect cell, with the atoms held. Those are the states that were stable in r²SCAN or might become so, and the hybrid hasn't tested any other charge. The valence-band top is the perfect cell's highest level, moved by r²SCAN's step from its k-point to the true top, and the gap of 2.0 eV is HSE06's by our DFT code.", "As the Fermi level rises through the gap, the defect's charge seems to go from +1 to −1. (+1/−1) isn't settled: at a charge of 0, the study in r²SCAN, with self-interaction taken out, traps its hole, and the hybrid binds it less than that study does, and by under 0.6 eV if at all, on a structure from that study. Whatever that state's energy, the charges +1 and −1 cross 0.32 eV above the valence-band top and 1.71 eV below the conduction-band bottom, so the acceptor level is at least that deep. The charge of +1 may not be stable at all, since the state at a charge of 0 may lie lower.", "Counting from the valence-band top, the study from r²SCAN+rVV10's energies, in the same gap, has (0/−1) at 0.38 eV. That study's energy at a charge of 0 isn't plain r²SCAN's, whose self-interaction tends to spread a carrier. The trapped hole's energy is taken from its orbital, as calculated in the same structure without that carrier.", "At a charge of −1, it has 4 Se at 2.51 Å, where Mg had 4 Se at 2.57 Å. At a charge of +1, it has 4 Se at 2.40 to 2.54 Å, where Mg had 4 Se at 2.57 Å, and lies 0.5 Å off the site, and 2 Se atoms have moved 0.9 Å off their sites.", "With self-interaction taken out, the study in r²SCAN traps a hole 0.38 eV from the valence-band top, at a charge of 0. Methods can differ by half an eV or more on such a carrier, even on one structure.", "These further numbers aren't settled. A state at a charge of 0 isn't counted, since a carrier is bound less than in r²SCAN with its self-interaction taken out. If it is counted, then by HSE06's own states, at +1, 0 and −1, the metastable (0/−1) lies 0.08 eV above the valence-band top.", "No starting structure put a second hole into the first one's distortion, so a state with two may lie lower than any here, which would deepen its level or add one."]}, "run_times": {"this_property": ["Our DFT code, r²SCAN single point, 2 runs (8 atoms): 5 s (54 k-points) and 8 s (256 k-points) on 4 vCPUs.", "Our DFT code, r²SCAN single point with band energies, 3 runs (8 atoms): from 3 s (54 k-points, bands at 2 k-points) to 10 s (5×5×5 k-mesh, bands at 4 k-points) on 4 vCPUs, summing to 23 s.", "Our DFT code, HSE06 single point (8 atoms, 54 k-points): 14 s on 16 vCPUs (AMD EPYC).", "Our DFT code, r²SCAN DFPT Γ-point phonons, permittivity and Born charges with their ground state (8 atoms, 5×5×5 k-mesh, further k-points of its own for the field's response): 40 s on 16 vCPUs (AMD EPYC).", "pydefect, finite-size charge corrections, 13 runs: 2 to 3 s each on 4 vCPUs (AMD EPYC), summing to 32 s.", "Its runs, timed or not, include those on the perfect crystal, and the semilocal search for the defect's structures."]}}